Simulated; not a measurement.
{"formula": "SrIrTeO6", "space_group": "P-31c", "property": "refractive index and optical absorption", "method": {"name": "r²SCAN by independent particles, moved to HSE06's gap, without excitons, local fields, phonons or spin–orbit coupling", "program": "dft", "known_error": "We have no test on magnets, and in our tests on 54 other crystals with direct gaps over 1.2 eV, it missed the refractive index measured below the gap by 3% on average."}, "notes": ["Spin–orbit coupling, which is left out, may change the gap and this spectrum.", "The onsets share the error of HSE06's gap. In our one test on a magnet of a 4d or 5d metal HSE06's gap was about 2 eV wider than the measured one, and in 44 magnetic insulators of 3d metals it missed by 0.7 eV on average.", "Coordinates of k are in the reciprocal axes of the conventional cell.", "The remaining notes are on the crystal's structure and ground state.", "The magnetic orders were compared without spin–orbit coupling, which is strong on Ir, and can change which is lowest.", "r²SCAN can choose the wrong magnetic order, or give one to a crystal that really has none."], "caution": "Some of these results are doubtful; see the notes after them.", "structure": {"cell": {"a": 5.256, "c": 10.735}, "sites": [["Sr", "2b", 0, 0, 0], ["Ir", "2c", "1/3", "2/3", 0.25], ["Te", "2d", "2/3", "1/3", 0.25], ["O", "12i", 0.007, 0.3754, 0.6496]], "relaxed_in": "r²SCAN", "starting_structure": "a calculated one from the Alexandria database"}, "values": {"refractive_index_at_long_wavelengths": 2.16, "electronic_permittivity": 4.68, "refractive_index_at_589_nm": 2.02, "birefringence_at_long_wavelengths": 0.391, "birefringence_at_589_nm": 0.418, "abbe_number": null, "onset_of_direct_absorption_at_1_per_μm_eV": 1.81, "onset_above_band_gap_eV": 0.03, "onset_of_direct_absorption_at_10_per_μm_eV": 1.86, "direct_absorption_at_589_nm_per_μm": 20, "efficiency_of_an_ideal_solar_cell_0.5_μm_thick_by_direct_absorption_percent": 22.1}, "ground_state": {"method": "r²SCAN", "program": "dft", "energy_above_hull_meV_per_atom": 28, "magnetic_order": "antiferromagnetic", "kind_of_order_is_decided_in_this_method": false}, "notes_on_the_results": {"notes": ["Every transition is moved up by 1.27 eV, which makes the least direct gap 1.81 eV, as in HSE06. The band gap in HSE06 is 1.77 eV, and without phonons nothing is absorbed between the two.", "The transition across r²SCAN's least direct gap, at a point near k = (0.36, 0, 0), is weak: its Kane energy 2|p|²/m is 0.02 eV, as a mean over polarisations (0.03 across c and 0.00 along c). No transition at that point up to 3.0 eV higher has a mean Kane energy of 1 eV. But absorption is strong just above that gap, so the transition across the least direct gap doesn't describe the edge.", "Some polarisation reaches 1 per μm at 1.81 eV, and at 2.03 eV all of them do, a spread of 0.23 eV. By axis, it is first reached at 1.81 eV across c and 2.03 eV along c.", "Up to 9 eV, the mean ε₂, smoothed by 0.1 eV, has peaks of 3.9 at 2.0 eV, 3.3 at 4.4 eV and 5.4 at 7.8 eV.", "Light of 589 nm lies above the direct gap, so the index there is the real part of a complex one, which we haven't tested and which can change fast with the wavelength. The mean index doesn't rise from 656 nm to 486, where it is 3.01 and 1.63, so it has no Abbe number.", "Sunlight (AM1.5G) offers 20.4 mA/cm² above the band gap of 1.77 eV, of which a film 500 nm thick on a mirror, with no reflection at its front, absorbs 16.4. With only the radiative loss of a perfect absorber with that gap, a film's efficiency would be 22.1%. That is as uncertain as the absorption near the edge.", "The shift exceeds the gap that it corrects, so the strength of the absorption near the edge is uncertain. Where that absorption is strong, the index is uncertain too, even at long wavelengths. In a magnet one shift for all transitions is crude, and those within an ion's own shell, which colour many such crystals, are missing. Its magnetic order, with its orbitals, has less symmetry than the given structure, and so adds to any difference between polarisations. Domains, or warmth, would average that part out. If p, d or f levels of Ir and Te form a band edge, spin–orbit coupling mixes them, which can brighten a weak or forbidden transition, though not one that parity forbids, and can shrink the spread between polarisations.", "The order of its spins splits polarisations that the given structure makes alike, so the spread of the onsets is unsure, and the birefringence may owe something to that order.", "HSE06 can hold up moments and open a false gap in a compound of a 4d or 5d metal that is really a metal, as many ruthenates and molybdates are.", "The remaining notes are on the crystal's structure and ground state.", "The magnetic order is undecided, since the lowest states are too close to rank with confidence.", "The gap depends on the order: in r²SCAN and on the same k-points, another state, with a net moment of 1.0 μB per formula unit, has a gap that is 0.10 eV narrower.", "A distortion to a lower symmetry strains the crystal by up to 1.5% and shifts atoms by up to 0.05 Å, which is averaged out in the structure that is given.", "Without a U, the gap in r²SCAN of a compound with moments on an open d shell can be several times too narrow."]}, "run_times": {"this_property": ["HSE06 single point with band energies (18 atoms, 30 k-points, bands at 6 k-points, spin-polarised): 78 s on 16 vCPUs (AMD EPYC).", "r²SCAN single point with independent-particle optics (18 atoms, 147 k-points, 154 bands, k·p interpolation between the k-points, spin-polarised): 80 s on 16 vCPUs (AMD EPYC).", "r²SCAN single point with independent-particle optics (18 atoms, 147 k-points, 1 k-point for the optics, 44 empty bands, spin-polarised): 53 s on 16 vCPUs (AMD EPYC).", "Together these used 56 vCPU-minutes."]}}